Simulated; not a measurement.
{"formula": "Na2MgMnCl6", "space_group": "R3", "property": "electric field gradients and quadrupole couplings", "method": {"name": "r²SCAN+U (U = 1.7 eV on Mn)", "program": "dft", "known_error": "In our tests on 74 crystals, none a known magnet or with a U, 83 quadrupole couplings lay typically 10% from the measured ones, but small ones can be far off, and in four salts with nearly degenerate d orbitals Fe's Mössbauer splittings were mostly 1.6 to 3 times too large."}, "notes": ["The gradients are for atoms at rest. Vzz is the tensor's principal value of largest size. A coupling is the size of eQVzz/h, for the isotope's tabulated quadrupole moment Q (Stone, IAEA, INDC(NDS)-0833, 2021). A site's number counts its element's sites in the structure's order.", "The gradients are those of the magnetic state, whose order, uneven filling of the orbitals or slight distortion can give a site a gradient or an asymmetry that the structure's symmetry forbids. Where it makes a site's atoms differ, the largest is given. An NQR line leaves out the hyperfine field of that order, which would split it.", "The remaining notes are on the crystal's structure and ground state.", "In our tests on five chlorides and bromides, the gap in r²SCAN with a U was up to 1.5 eV too narrow.", "r²SCAN+U can choose the wrong magnetic order, or give one to a crystal that really has none."], "values": {"sites": {"Na1": {"Vzz_1e21_V_per_m2": 0.4, "asymmetry": 0.0, "isotope": "23Na", "quadrupole_coupling_size_MHz": 1.01, "highest_NQR_line_MHz": 0.504}, "Na2": {"Vzz_1e21_V_per_m2": 0.38, "asymmetry": 0.0, "isotope": "23Na", "quadrupole_coupling_size_MHz": 0.954, "highest_NQR_line_MHz": 0.477}, "Mg": {"Vzz_1e21_V_per_m2": 0.037, "asymmetry": 0.0, "isotope": "25Mg", "quadrupole_coupling_size_MHz": 0.177, "highest_NQR_line_MHz": 0.053}, "Mn": {"Vzz_1e21_V_per_m2": 0.104, "asymmetry": 0.0, "isotope": "55Mn", "quadrupole_coupling_size_MHz": 0.828, "highest_NQR_line_MHz": 0.248}, "Cl1": {"Vzz_1e21_V_per_m2": 7.77, "asymmetry": 0.36, "Vzz_axis": "at 17° to its shortest bond (to Mg)", "isotope": "35Cl", "quadrupole_coupling_size_MHz": 15.3, "highest_NQR_line_MHz": 7.84}, "Cl2": {"Vzz_1e21_V_per_m2": 7.94, "asymmetry": 0.34, "Vzz_axis": "at 14° to its shortest bond (to Mn)", "isotope": "35Cl", "quadrupole_coupling_size_MHz": 15.7, "highest_NQR_line_MHz": 8.0}}}, "structure": {"cell": {"a": 6.693, "c": 17.497}, "sites": [["Na", "3a", 0, 0, 0], ["Na", "3a", 0, 0, 0.499], ["Mg", "3a", 0, 0, 0.7045], ["Mn", "3a", 0, 0, 0.2051], ["Cl", "9b", 0.0547, 0.7159, 0.7803], ["Cl", "9b", 0.0571, 0.3445, 0.2814]], "relaxed_in": "r²SCAN+U (U = 1.7 eV on Mn)", "starting_structure": "a calculated one from the Alexandria database"}, "ground_state": {"method": "r²SCAN+U", "program": "dft", "energy_above_hull_meV_per_atom": 27, "magnetic_order": "antiferromagnetic"}, "notes_on_the_results": {"notes": ["By Löwdin's projections, Cl1's p orbital along the axis of Vzz holds 1.86 electrons, and the two across it 1.94 each on average; Cl2's p orbital along the axis of Vzz holds 1.85 electrons, and the two across it 1.94 each on average. These counts move charge from anions to cations, so they compare only between sites with like neighbours, and to about 0.03 electron. In our tests an imbalance of under 0.2 electron followed the gradient poorly."]}, "run_times": {"this_property": ["r²SCAN+U single point with electric field gradients (20 atoms, 108 k-points, spin-polarised): 26 s on 16 vCPUs (Intel Xeon).", "r²SCAN+U single point (20 atoms, 108 k-points, spin-polarised): 27 s on 16 vCPUs (Intel Xeon).", "Together these used 14 vCPU-minutes."]}}